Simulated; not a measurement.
{"series": "Responses to fields and strains: HfO2 with 1 Mg on cation sites and 1 anion vacancy, in a cell of 32 formula units, as a (111) film", "what_changes": "the strain", "about": "These values are gathered from the members' own records, and the series may have further members that aren't given here. A pair of members is compared in the methods that have both. The methods disagree on it if two put it in opposite orders, each by more than any stated margin, and it's otherwise too close to tell if one is within that margin. Signs are counted likewise. A percentage is null where the mean size is within the margin. Agreement between methods doesn't show that they're right.", "quantities": [{"quantity": "the polar phase's static permittivity normal to the film", "methods_and_checks": ["DFT, for one domain at 0 K, from structures that the learned potential PET-MAD proposed. Each functional has its own relaxations. Against measurements, the static permittivity of stress-free cells in r²SCAN+rVV10 had errors of −31 to +145% (8 values) in HfO2 and its alloys and −11 to +27% (6 values) in ZrO2 and its alloys."], "members": [{"member": "-3%", "r²SCAN+rVV10": 21.8, "r²SCAN": 22.6, "PBEsol": 23.3, "LDA": 21.9}, {"member": "-2%", "r²SCAN+rVV10": 21.4, "r²SCAN": 22.1, "PBEsol": 22.8, "LDA": 21.5}, {"member": "-1%", "r²SCAN+rVV10": 21.1, "r²SCAN": 21.8, "PBEsol": 22.5, "LDA": 21.3}, {"member": "0%", "r²SCAN+rVV10": 21.0, "r²SCAN": 21.7, "PBEsol": 22.4, "LDA": 21.2}, {"member": "1%", "r²SCAN+rVV10": 21.1, "r²SCAN": 21.8, "PBEsol": 22.5, "LDA": 21.4}, {"member": "2%", "r²SCAN+rVV10": 21.6, "r²SCAN": 22.2, "PBEsol": 23.0, "LDA": 22.2}, {"member": "3%", "r²SCAN+rVV10": 23.6, "r²SCAN": 23.6, "PBEsol": 25.3, "LDA": 25.4}], "agreement": {"margin": 0.2, "all methods": {"on_each_member's_sign": {"agree": 7, "disagree": 0}, "on_each_pair's_order": {"agree": 14, "disagree": 1, "too_close_to_tell": 6}}, "r²SCAN against r²SCAN+rVV10": {"on_each_member's_sign": {"agree": 7, "disagree": 0}, "on_each_pair's_order": {"agree": 16, "disagree": 0, "too_close_to_tell": 5}, "mean_difference": 0.6, "mean_absolute_difference_as_percent_of_the_mean_size": 2.8, "mean_absolute_difference_in_changes_between_members_as_percent_of_their_mean_size": 26.8}, "PBEsol against r²SCAN+rVV10": {"on_each_member's_sign": {"agree": 7, "disagree": 0}, "on_each_pair's_order": {"agree": 16, "disagree": 0, "too_close_to_tell": 5}, "mean_difference": 1.46, "mean_absolute_difference_as_percent_of_the_mean_size": 6.7, "mean_absolute_difference_in_changes_between_members_as_percent_of_their_mean_size": 11.3}, "LDA against r²SCAN+rVV10": {"on_each_member's_sign": {"agree": 7, "disagree": 0}, "on_each_pair's_order": {"agree": 14, "disagree": 0, "too_close_to_tell": 7}, "mean_difference": 0.471, "mean_absolute_difference_as_percent_of_the_mean_size": 2.2, "mean_absolute_difference_in_changes_between_members_as_percent_of_their_mean_size": 63.9}}}, {"quantity": "the polar phase's e33, in C/m²", "methods_and_checks": ["DFT, for one domain at 0 K, from structures that the learned potential PET-MAD proposed. Each functional has its own relaxations. Signs are for an axis along the polarisation, as counted from the fluorite structure. This quantity wasn't checked against measurements in HfO2 or ZrO2."], "members": [{"member": "-3%", "r²SCAN+rVV10": -1.93, "r²SCAN": -1.69, "PBEsol": -1.85, "LDA": -2.12}, {"member": "-2%", "r²SCAN+rVV10": -1.61, "r²SCAN": -1.42, "PBEsol": -1.54, "LDA": -1.76}, {"member": "-1%", "r²SCAN+rVV10": -1.4, "r²SCAN": -1.26, "PBEsol": -1.35, "LDA": -1.51}, {"member": "0%", "r²SCAN+rVV10": -1.27, "r²SCAN": -1.17, "PBEsol": -1.22, "LDA": -1.34}, {"member": "1%", "r²SCAN+rVV10": -1.21, "r²SCAN": -1.18, "PBEsol": -1.16, "LDA": -1.23}, {"member": "2%", "r²SCAN+rVV10": -1.25, "r²SCAN": -1.37, "PBEsol": -1.2, "LDA": -1.17}, {"member": "3%", "r²SCAN+rVV10": -1.45, "r²SCAN": -2.18, "PBEsol": -1.42, "LDA": -1.08}], "agreement": {"margin": 0.015, "all methods": {"on_each_member's_sign": {"agree": 7, "disagree": 0}, "on_each_pair's_order": {"agree": 11, "disagree": 9, "too_close_to_tell": 1}}, "r²SCAN against r²SCAN+rVV10": {"on_each_member's_sign": {"agree": 7, "disagree": 0}, "on_each_pair's_order": {"agree": 16, "disagree": 4, "too_close_to_tell": 1}, "mean_difference": -0.0214, "mean_absolute_difference_as_percent_of_the_mean_size": 15.3, "mean_absolute_difference_in_changes_between_members_as_percent_of_their_mean_size": 119.0}, "PBEsol against r²SCAN+rVV10": {"on_each_member's_sign": {"agree": 7, "disagree": 0}, "on_each_pair's_order": {"agree": 21, "disagree": 0}, "mean_difference": 0.0543, "mean_absolute_difference_as_percent_of_the_mean_size": 3.8, "mean_absolute_difference_in_changes_between_members_as_percent_of_their_mean_size": 6.2}, "LDA against r²SCAN+rVV10": {"on_each_member's_sign": {"agree": 7, "disagree": 0}, "on_each_pair's_order": {"agree": 16, "disagree": 5}, "mean_difference": -0.0129, "mean_absolute_difference_as_percent_of_the_mean_size": 9.8, "mean_absolute_difference_in_changes_between_members_as_percent_of_their_mean_size": 72.9}}}, {"quantity": "the polar phase's d33 with its plane clamped, in pm/V", "methods_and_checks": ["DFT, for one domain at 0 K, from structures that the learned potential PET-MAD proposed. Each functional has its own relaxations. Signs are for an axis along the polarisation, as counted from the fluorite structure. This quantity wasn't checked against measurements in HfO2 or ZrO2."], "members": [{"member": "-3%", "r²SCAN+rVV10": -3.23, "r²SCAN": -3.63, "PBEsol": -3.4, "LDA": -2.94}, {"member": "-2%", "r²SCAN+rVV10": -2.55, "r²SCAN": -2.85, "PBEsol": -2.62, "LDA": -2.24}, {"member": "-1%", "r²SCAN+rVV10": -2.03, "r²SCAN": -2.33, "PBEsol": -2.06, "LDA": -1.7}, {"member": "0%", "r²SCAN+rVV10": -1.56, "r²SCAN": -1.89, "PBEsol": -1.55, "LDA": -1.18}, {"member": "1%", "r²SCAN+rVV10": -1.0, "r²SCAN": -1.44, "PBEsol": -0.96, "LDA": -0.5}, {"member": "2%", "r²SCAN+rVV10": -0.03, "r²SCAN": -0.76, "PBEsol": 0.06, "LDA": 0.95}, {"member": "3%", "r²SCAN+rVV10": 3.47, "r²SCAN": 0.71, "PBEsol": 4.16, "LDA": 6.23}], "agreement": {"margin": 0.05, "all methods": {"on_each_member's_sign": {"agree": 6, "disagree": 1}, "on_each_pair's_order": {"agree": 21, "disagree": 0}}, "r²SCAN against r²SCAN+rVV10": {"on_each_member's_sign": {"agree": 6, "disagree": 0, "too_close_to_tell": 1}, "on_each_pair's_order": {"agree": 21, "disagree": 0}, "mean_difference": -0.751, "mean_absolute_difference_as_percent_of_the_mean_size": 37.9, "mean_absolute_difference_in_changes_between_members_as_percent_of_their_mean_size": 31.9}, "PBEsol against r²SCAN+rVV10": {"on_each_member's_sign": {"agree": 6, "disagree": 0, "too_close_to_tell": 1}, "on_each_pair's_order": {"agree": 21, "disagree": 0}, "mean_difference": 0.08, "mean_absolute_difference_as_percent_of_the_mean_size": 7.9, "mean_absolute_difference_in_changes_between_members_as_percent_of_their_mean_size": 11.3}, "LDA against r²SCAN+rVV10": {"on_each_member's_sign": {"agree": 6, "disagree": 0, "too_close_to_tell": 1}, "on_each_pair's_order": {"agree": 21, "disagree": 0}, "mean_difference": 0.793, "mean_absolute_difference_as_percent_of_the_mean_size": 40.0, "mean_absolute_difference_in_changes_between_members_as_percent_of_their_mean_size": 34.1}}}, {"quantity": "the tetragonal phase's static permittivity normal to the film, with its fourfold axis at about 55° to the film's normal", "methods_and_checks": ["DFT, for one domain at 0 K, from structures that the learned potential PET-MAD proposed. Each functional has its own relaxations. Against measurements, the static permittivity of stress-free cells in r²SCAN+rVV10 had errors of −31 to +145% (8 values) in HfO2 and its alloys and −11 to +27% (6 values) in ZrO2 and its alloys."], "members": [{"member": "-3%", "note": "In every method the tetragonal cell has distorted with the cell's own period, and only 0% of the Hf and Zr that could have eight bonds keep them. That can halve its permittivity.", "r²SCAN+rVV10": 15.1, "r²SCAN": 15.0, "PBEsol": 15.6, "LDA": 15.5}, {"member": "-2%", "note": "In every method the tetragonal cell has distorted with the cell's own period, and only 37 to 48% of the Hf and Zr that could have eight bonds keep them. That can halve its permittivity. The tetragonal phase's ions don't respond linearly to fields of ±1 MV/cm in r²SCAN+rVV10, so its linear values may hold only for much smaller ones.", "r²SCAN+rVV10": 48.0, "r²SCAN": 34.9, "PBEsol": 39.8, "LDA": 29.8}, {"member": "-1%", "note": "In every method the tetragonal cell has distorted with the cell's own period, and only 41 to 44% of the Hf and Zr that could have eight bonds keep them. That can halve its permittivity.", "r²SCAN+rVV10": 29.5, "r²SCAN": 30.1, "PBEsol": 30.8, "LDA": 30.0}, {"member": "0%", "note": "In every method the tetragonal cell has distorted with the cell's own period, and only 41% of the Hf and Zr that could have eight bonds keep them. That can halve its permittivity.", "r²SCAN+rVV10": 31.1, "r²SCAN": 33.6, "PBEsol": 33.7, "LDA": 31.1}, {"member": "1%", "note": "In every method the tetragonal cell has distorted with the cell's own period, and only 11 to 52% of the Hf and Zr that could have eight bonds keep them. That can halve its permittivity.", "r²SCAN+rVV10": 41.3, "r²SCAN": 33.7, "PBEsol": 36.2, "LDA": 33.3}, {"member": "2%", "note": "In every method the tetragonal cell has distorted with the cell's own period, and only 33 to 37% of the Hf and Zr that could have eight bonds keep them. That can halve its permittivity. The tetragonal phase's ions don't respond linearly to fields of ±1 MV/cm in r²SCAN+rVV10, so its linear values may hold only for much smaller ones.", "r²SCAN+rVV10": 28.4, "PBEsol": 29.3, "LDA": 26.6}, {"member": "3%", "note": "In every method the tetragonal cell has distorted with the cell's own period, and only 7 to 26% of the Hf and Zr that could have eight bonds keep them. That can halve its permittivity.", "r²SCAN+rVV10": 23.5, "PBEsol": 24.4, "LDA": 22.4}], "agreement": {"margin": 0.3, "all methods": {"on_each_member's_sign": {"agree": 7, "disagree": 0}, "on_each_pair's_order": {"agree": 17, "disagree": 2, "too_close_to_tell": 2}}, "PBEsol against r²SCAN+rVV10": {"on_each_member's_sign": {"agree": 7, "disagree": 0}, "on_each_pair's_order": {"agree": 21, "disagree": 0}, "mean_difference": -1.01, "mean_absolute_difference_as_percent_of_the_mean_size": 9.0, "mean_absolute_difference_in_changes_between_members_as_percent_of_their_mean_size": 33.3}, "LDA against r²SCAN+rVV10": {"on_each_member's_sign": {"agree": 7, "disagree": 0}, "on_each_pair's_order": {"agree": 18, "disagree": 2, "too_close_to_tell": 1}, "mean_difference": -4.03, "mean_absolute_difference_as_percent_of_the_mean_size": 13.8, "mean_absolute_difference_in_changes_between_members_as_percent_of_their_mean_size": 54.5}, "r²SCAN against r²SCAN+rVV10": {"on_each_member's_sign": {"agree": 5, "disagree": 0}, "on_each_pair's_order": {"agree": 9, "disagree": 0, "too_close_to_tell": 1}, "mean_difference": -3.54, "mean_absolute_difference_as_percent_of_the_mean_size": 14.5, "mean_absolute_difference_in_changes_between_members_as_percent_of_their_mean_size": 50.8}}}, {"quantity": "the monoclinic phase's static permittivity normal to the film, with its long axis (when stress-free) at about 55° to the film's normal, its twofold axis at about 55° to the film's normal and the normal within its acute angle", "methods_and_checks": ["DFT, for one domain at 0 K, from structures that the learned potential PET-MAD proposed. Each functional has its own relaxations. Against measurements, the static permittivity of stress-free cells in r²SCAN+rVV10 had errors of −31 to +145% (8 values) in HfO2 and its alloys and −11 to +27% (6 values) in ZrO2 and its alloys."], "members": [{"member": "-3%", "note": "In every method the monoclinic cell lies 37 to 43% of the way from the pure phase to the tetragonal phase, so its permittivity can be far from an undistorted one's.", "r²SCAN+rVV10": 19.3, "r²SCAN": 19.2, "PBEsol": 19.9}, {"member": "-2%", "note": "In every method the monoclinic cell lies 29 to 34% of the way from the pure phase to the tetragonal phase, so its permittivity can be far from an undistorted one's.", "r²SCAN+rVV10": 19.3, "r²SCAN": 19.5, "PBEsol": 20.0, "LDA": 19.5}, {"member": "-1%", "note": "In every method the monoclinic cell lies 26 to 29% of the way from the pure phase to the tetragonal phase, so its permittivity can be far from an undistorted one's.", "r²SCAN+rVV10": 19.5, "r²SCAN": 19.7, "PBEsol": 20.2, "LDA": 19.4}, {"member": "0%", "note": "In r²SCAN+rVV10, PBEsol and LDA the monoclinic cell lies 26 to 29% of the way from the pure phase to the tetragonal phase, so its permittivity can be far from an undistorted one's.", "r²SCAN+rVV10": 20.3, "r²SCAN": 20.5, "PBEsol": 20.8, "LDA": 19.9}], "agreement": {"margin": 0.2, "all methods": {"on_each_member's_sign": {"agree": 4, "disagree": 0}, "on_each_pair's_order": {"agree": 3, "disagree": 0, "too_close_to_tell": 3}}, "r²SCAN against r²SCAN+rVV10": {"on_each_member's_sign": {"agree": 4, "disagree": 0}, "on_each_pair's_order": {"agree": 3, "disagree": 0, "too_close_to_tell": 3}, "mean_difference": 0.125, "mean_absolute_difference_as_percent_of_the_mean_size": 0.9, "mean_absolute_difference_in_changes_between_members_as_percent_of_their_mean_size": 28.1}, "PBEsol against r²SCAN+rVV10": {"on_each_member's_sign": {"agree": 4, "disagree": 0}, "on_each_pair's_order": {"agree": 3, "disagree": 0, "too_close_to_tell": 3}, "mean_difference": 0.625, "mean_absolute_difference_as_percent_of_the_mean_size": 3.2, "mean_absolute_difference_in_changes_between_members_as_percent_of_their_mean_size": 21.9}, "LDA against r²SCAN+rVV10": {"on_each_member's_sign": {"agree": 3, "disagree": 0}, "on_each_pair's_order": {"agree": 2, "disagree": 0, "too_close_to_tell": 1}, "mean_difference": -0.1, "mean_absolute_difference_as_percent_of_the_mean_size": 1.2, "mean_absolute_difference_in_changes_between_members_as_percent_of_their_mean_size": 60.0}}}, {"quantity": "the monoclinic phase's static permittivity normal to the film, with its long axis (when stress-free) at about 55° to the film's normal, its twofold axis at about 55° to the film's normal and the normal within its obtuse angle", "methods_and_checks": ["DFT, for one domain at 0 K, from structures that the learned potential PET-MAD proposed. Each functional has its own relaxations. Against measurements, the static permittivity of stress-free cells in r²SCAN+rVV10 had errors of −31 to +145% (8 values) in HfO2 and its alloys and −11 to +27% (6 values) in ZrO2 and its alloys."], "members": [{"member": "1%", "r²SCAN+rVV10": 19.7, "r²SCAN": 20.0, "PBEsol": 20.5, "LDA": 19.5}, {"member": "2%", "r²SCAN+rVV10": 19.2, "r²SCAN": 19.5, "PBEsol": 20.0, "LDA": 19.1}, {"member": "3%", "r²SCAN+rVV10": 18.8, "r²SCAN": 19.2, "PBEsol": 19.7, "LDA": 18.8}], "agreement": {"margin": 0.2, "all methods": {"on_each_member's_sign": {"agree": 3, "disagree": 0}, "on_each_pair's_order": {"agree": 3, "disagree": 0}}, "r²SCAN against r²SCAN+rVV10": {"on_each_member's_sign": {"agree": 3, "disagree": 0}, "on_each_pair's_order": {"agree": 3, "disagree": 0}, "mean_difference": 0.333, "mean_absolute_difference_as_percent_of_the_mean_size": 1.7, "mean_absolute_difference_in_changes_between_members_as_percent_of_their_mean_size": 11.1}, "PBEsol against r²SCAN+rVV10": {"on_each_member's_sign": {"agree": 3, "disagree": 0}, "on_each_pair's_order": {"agree": 3, "disagree": 0}, "mean_difference": 0.833, "mean_absolute_difference_as_percent_of_the_mean_size": 4.3, "mean_absolute_difference_in_changes_between_members_as_percent_of_their_mean_size": 11.1}, "LDA against r²SCAN+rVV10": {"on_each_member's_sign": {"agree": 3, "disagree": 0}, "on_each_pair's_order": {"agree": 3, "disagree": 0}, "mean_difference": -0.1, "mean_absolute_difference_as_percent_of_the_mean_size": 0.5, "mean_absolute_difference_in_changes_between_members_as_percent_of_their_mean_size": 22.2}}}]}